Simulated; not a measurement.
{"formula": "Hf2Ni2Cu2InAl", "space_group": "P-4m2", "property": "optical response and colour of a metal", "method": {"name": "r²SCAN", "program": "dft", "known_error": "In our tests on 21 metals, its reflectance near 633 nm missed the measured one by 4 percentage points in the median, but by 19 to 28 in copper, TiN and AuAl₂, and in an earlier test by 38 in VN."}, "notes": ["The spectrum is that of independent particles, without local fields or spin–orbit coupling. The free electrons' damping isn't calculated, but taken as 0.1 eV. The transitions between bands are smeared by 0.1 eV, and their lifetimes, which would smooth peaks and dips, are left out.", "A reflectance is a flat surface's at normal incidence, and the colour is that of its mirror reflection in daylight. They and ε are means over polarisations. The film is free-standing and has that mean ε, and the sunlight is AM1.5G. The sphere is far smaller than the wavelength, and a value for a range is a mean over photon energy. The dip is the lowest clear local minimum from 390 to 750 nm, and its place is only rough.", "r²SCAN puts the filled d bands of Cu too high, so any transitions from them begin too low, in a true metal by some tenths of an eV.", "The lowest plasmon is taken as the first energy at which ε₁ rises through zero with an ε₂ under 2, or under 5 if that zero is sharp. The strongest peak of energy loss can lie far higher. Over 8 eV ε₁ often grazes zero, so the plasmon can be many eV wide, and another zero could have counted. Its energy hasn't been tested against measurement."], "structure": {"cell": {"a": 4.374, "c": 6.204}, "sites": [["Hf", "1a", 0, 0, 0], ["Hf", "1c", 0.5, 0.5, 0.5], ["Ni", "2g", 0, 0.5, 0.2667], ["Cu", "2g", 0, 0.5, 0.734], ["In", "1b", 0.5, 0.5, 0], ["Al", "1d", 0, 0, 0.5]], "relaxed_in": "r²SCAN", "starting_structure": "a calculated one from the Open Quantum Materials Database"}, "values": {"unscreened_plasma_energy_of_free_electrons_eV": 3.68, "least_unscreened_plasma_energy_over_polarisations_eV": 3.53, "polarisation_of_plasmon_and_onset": "none, as they are those of the mean ε", "lowest_plasmon_eV": 14.15, "interband_onset_eV": null, "reflectance_percent": {"450 nm": 38, "550 nm": 39, "633 nm": 48, "650 nm": 49}, "permittivity_at_633_nm": {"ε1": -0.12, "ε2": 14}, "dip_in_reflectance": {"wavelength_nm": 470, "reflectance_percent": 37}, "interband_ε2": {"0.5 eV": 14, "0.75 eV": 34, "1 eV": 41, "1.25 eV": 31, "1.5 eV": 24, "2 eV": 13, "3 eV": 13, "5 eV": 13}, "plasmonic_quality_−ε1/ε2_at_633_nm": 0.01, "colour_CIELAB": {"L*": 70, "a*": 5, "b*": 4, "C*": 7}, "sunlight_absorbed_by_an_opaque_piece_percent": 48, "daylight_through_a_10_nm_film_percent": 37, "width_of_hyperbolic_range_eV": 0.0, "absorption_of_a_small_sphere_in_water_um2_per_um3": {"400 to 700 nm": 15, "700 to 1350 nm": 5.5}, "mean_interband_ε2_from_800_to_2500_nm": 31}, "ground_state": {"method": "r²SCAN", "program": "dft", "energy_above_hull_meV_per_atom": 17, "magnetic_order": "none"}, "notes_on_the_results": {"notes": ["The free electrons' plasma energy is 3.68 eV (3.7 across c and 3.5 along c). The mean ε₁ first rises through zero at 0.54 eV, but with an ε₂ of 25 that is too damped to count as a plasmon. The lowest zero that is sharp, or has little loss, is the plasmon at 14.15 eV.", "Up to 8 eV, the mean ε₂ of the transitions between bands has local peaks of 42 at 1.0 eV and 17 at 3.9 eV. It is already over 1 at 0.3 eV, the lowest energy that is looked at, so no onset is given. A clear window, in which it stays under 1 just above the plasmon, is looked for only where the plasmon lies under 5 eV.", "Between 0.5 and 5 eV, a small sphere of it in water absorbs with its most prominent peak at 2.16 eV, where its cross-section for each volume is 16 μm² per μm³ and ε is 2.0 + 11i. By 5 eV that cross-section has risen further, to 41. The sphere's plasmon needs ε₁ near −3.5 and a small ε₂.", "From 1.11 eV to 1.18 eV, ε₁ is negative for one polarisation and positive for another. But to count as hyperbolic it has to be larger in size than ε₂ in both, and no such range is 0.05 eV wide. Within that stretch it comes nearest at 1.14 eV, where ε is 0.84 + 36i across c and −0.77 + 35i along c."]}, "run_times": {"this_property": ["r²SCAN single point with independent-particle optics (8 atoms, 490 k-points, 245-point k-mesh for the optics, 130 bands, k·p interpolation between the k-points): 72 s on 4 vCPUs (AMD EPYC)."]}}